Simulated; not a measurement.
{"formula": "Zn2AlAsO6", "space_group": "C2/c", "property": "effective masses", "method": {"name": "r²SCAN without spin–orbit coupling or phonons, as the bare bands' conductivity masses, averaged over each edge's carriers at 300 K", "program": "The DFT code and BoltzTraP2 26.3.1", "known_error": "We have no test on bands as narrow as its holes', whose masses depend strongly on the functional, and whose real carriers often hop as small polarons, while in our tests the electrons' masses of 12 semiconductors were 8% off HSE06's."}, "notes": ["A carrier's mass is the harmonic mean over directions.", "The distance to the next band is the least at one k-point, among the states within 0.1 eV of the edge.", "Coordinates of k are in the reciprocal axes of the conventional cell.", "The remaining notes are on the crystal's structure and ground state.", "The gap in r²SCAN is typically 20 to 30% too narrow, by our tests."], "caution": "Some of these results are doubtful; see the notes after them.", "structure": {"cell": {"a": 9.525, "b": 8.597, "c": 4.989, "beta": 97.34}, "sites": [["Zn", "8f", 0.1886, 0.0986, 0.2906], ["Al", "4e", 0, 0.4146, 0.25], ["As", "4e", 0, 0.7623, 0.25], ["O", "8f", 0.1003, 0.2667, 0.0804], ["O", "8f", 0.1033, 0.4153, 0.6149], ["O", "8f", 0.1238, 0.105, 0.6459]], "relaxed_in": "r²SCAN", "starting_structure": "a calculated one from the Alexandria database"}, "values": {"electron_mass_mₑ": 0.32, "electron_masses_by_direction_mₑ": {"at 6° from the normal to the ab plane": 0.34, "across that direction": 0.32}, "electron_density_of_states_mass_mₑ": 0.32, "effective_density_of_conduction_states_at_300_K_per_cm3": 4.5e+18, "conduction_bottom_at": "Γ", "distance_to_the_next_conduction_band_eV": 2.18, "hole_mass_mₑ": 3.1, "hole_masses_by_direction_mₑ": {"at 14° from the normal to the bc plane": 1.4, "along b": 6.8, "at 14° from c": 8.5}, "hole_density_of_states_mass_mₑ": 12, "effective_density_of_valence_states_at_300_K_per_cm3": 1.1e+21, "valence_top_at": "near k = (0.13, 0.32, −0.32)", "distance_to_the_next_valence_band_eV": 0.0}, "ground_state": {"method": "r²SCAN", "program": "dft", "energy_above_hull_meV_per_atom": 41, "magnetic_order": "none"}, "notes_on_the_results": {"notes": ["HSE06 puts the valence top near k = (0.95, 0, −0.18), so the holes' masses may differ from these."]}, "run_times": {"this_property": ["r²SCAN single point with band energies, 5 runs (20 atoms, 48 k-points): from 14 s (bands at 93 k-points) to 19 s (bands at 260 k-points) on 16 vCPUs (AMD EPYC), summing to 78 s.", "r²SCAN single point with band energies (20 atoms, 48 k-points, bands at 1 k-point): 8 s on 4 vCPUs (AMD EPYC).", "BoltzTraP2, band interpolation and Boltzmann transport (20 atoms, 6 bands, 598 irreducible k-points): 10 s on 4 vCPUs (AMD EPYC).", "Together these used 22 vCPU-minutes."]}}